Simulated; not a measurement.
{"formula": "CrZn4", "space_group": "I4/m", "property": "orbital make-up of the electronic states", "method": {"name": "r²SCAN, with Löwdin's projections of the states", "program": "our DFT code", "known_error": "In our tests on 61 crystals, our DFT code and VASP agreed within 0.05 eV on a centre and 1 point on a share nine times in ten, but another choice of orbitals often changes a share by 10 to 60% of itself, and typically moves a centre by 0.1 eV, or by 0.3 for an early metal's d and 0.7 for a metal's p."}, "notes": ["Our DFT code projects the states on free atoms' orbitals, made orthogonal by Löwdin's method, and our own script averages over energy, so counts and shares are approximate.", "A shell's centre is the mean energy of the middle 80% of its filled states, over all its element's atoms, and its marks are the means around their 10% and 90% points. Its count includes its share of the bonds, so a formally empty shell has one too.", "In our tests against measurement (in arXiv:1505.05245 and arXiv:2007.11150), r²SCAN put the d states of Zn and Cd 1.6 to 3.2 eV too high.", "Energies are from the Fermi level, and states are counted down to −17 eV. A shell may have gaps between its marks, so its centre is a mean and needn't be a level. Weight in a distant band can pull a mark far out, and the centre too.", "Densities of states are of both spins, and are converged to about 5%, except beside narrow peaks and in dips. Those at the Fermi level are averaged over about 0.1 eV, so beside a steep edge they take in its tail.", "The remaining notes are on the crystal's structure and ground state.", "r²SCAN puts the magnetic metals Cr, Fe and Co too low in energy beside many of their compounds, so one that has been made can seem unstable, most of all where that element is among its competing phases.", "r²SCAN can give a metal moments that are too large, or that the real one lacks, and can choose the wrong order."], "caution": "Some of these results are doubtful; see the notes after them.", "values": {"filled_shells": {"Cr 3d": {"electrons_per_atom": 5.3, "centre_eV": -2.04, "lower_mark_eV": -4.5, "upper_mark_eV": -0.8}, "Zn 3d": {"electrons_per_atom": 10.0, "centre_eV": -7.76, "lower_mark_eV": -8.3, "upper_mark_eV": -7.2}}, "states_at_the_fermi_level_per_eV_per_atom": 0.27, "mean_states_per_eV_per_atom_in_ranges_from_the_fermi_level": {"−1.5 to 0 eV": 0.42, "−0.3 to 0 eV": 0.31, "0 to 0.3 eV": 0.25, "0 to 1.5 eV": 0.33}, "shares_at_the_fermi_level_percent": {"Cr 3d": 32, "Zn 3d": 2, "the rest": 66}, "states_at_the_fermi_level_per_eV_per_atom_of_its_element": {"Cr 3d": 0.43, "Zn 3d": 0.006}}, "structure": {"cell": {"a": 6.009, "c": 3.977}, "sites": [["Cr", "2a", 0, 0, 0], ["Zn", "8h", 0.2016, 0.412, 0]], "relaxed_in": "r²SCAN", "starting_structure": "a calculated one from the Alexandria database"}, "ground_state": {"method": "r²SCAN", "program": "our DFT code", "energy_above_hull_meV_per_atom": 96, "magnetic_order": "ferromagnetic"}, "notes_on_the_results": {"notes": ["Within 1.5 eV of the Fermi level the density of states, per eV and atom and averaged over about 0.1 eV, is highest (0.77) at the lower end of that range. Within 1.5 eV of the Fermi level it is lowest (0.25) at +0.20 eV.", "The rest of the states lies in shells that aren't named, such as most elements' outer s, or in no orbital, as between the atoms. At the Fermi level it is so large that the named shells are a poor description. Most metals' empty p shells aren't projected on, so their neighbours' counts and shares take in part of that weight."]}, "run_times": {"this_property": ["Our DFT code, r²SCAN single point with density of states (5 atoms, 11×11×11 k-mesh, 20×20×20 k-mesh for the density of states, spin-polarised): 31 s on 16 vCPUs (AMD EPYC)."]}}